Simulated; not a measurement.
{"formula": "BiInCl4", "space_group": "C2/c", "property": "refractive index and optical absorption", "method": {"name": "r²SCAN with spin–orbit coupling, by independent particles, with the shift that would give HSE06's gap without the coupling, and without excitons, local fields or phonons", "program": "dft", "known_error": "In our tests it missed 15 measured gaps of compounds of Tl, Pb or Bi by 0.4 eV on average, mostly too low, and eight refractive indices were 4% too high."}, "notes": ["Each transition is smeared by 0.1 eV, which limits how well an onset is placed.", "The remaining notes are on the crystal's structure and ground state.", "Without spin–orbit coupling, the gap in r²SCAN+rVV10 of a compound of Pb, Bi or Po can be far wider than the real one, as it is in PbTe and Bi₂Te₃.", "With spin–orbit coupling a gap in r²SCAN+rVV10 is usually too narrow, so it needn't be nearer the real one than the gap without."], "caution": "The crystal's structure or ground state is in some doubt; see the notes after the results.", "values": {"refractive_index_at_long_wavelengths": 2.09, "electronic_permittivity": 4.36, "refractive_index_at_589_nm": 2.25, "refractive_index_at_589_nm_by_polarisation": {"perpendicular to the ab plane": 2.16, "along b": 2.22, "along a": 2.35}, "birefringence_at_long_wavelengths": 0.105, "birefringence_at_589_nm": 0.186, "abbe_number": null, "onset_of_direct_absorption_at_1_per_μm_eV": 2.48, "onset_above_band_gap_eV": 0.18, "onset_of_direct_absorption_at_10_per_μm_eV": 3.03, "direct_absorption_at_589_nm_per_μm": 0, "efficiency_of_an_ideal_solar_cell_0.5_μm_thick_by_direct_absorption_percent": 11.3}, "structure": {"cell": {"a": 10.416, "b": 14.672, "c": 6.782, "beta": 129.13}, "sites": [["Bi", "4e", 0, 0.0734, 0.25], ["In", "4e", 0, 0.3592, 0.25], ["Cl", "8f", 0.2123, 0.0562, 0.7679], ["Cl", "8f", 0.1579, 0.1983, 0.2027]], "relaxed_in": "r²SCAN+rVV10", "starting_structure": "a calculated one from the Alexandria database"}, "ground_state": {"method": "r²SCAN+rVV10", "program": "dft", "energy_above_hull_meV_per_atom": 142, "magnetic_order": "none"}, "notes_on_the_results": {"notes": ["Every transition is moved up by 0.42 eV, which without the coupling would make the least direct gap 3.19 eV, as in HSE06. The coupling narrows r²SCAN's least direct gap by 0.71 eV, to 2.06 eV, which the shift makes 2.48 eV. It narrows r²SCAN's band gap by 0.71 eV, and the same change turns the 3.01 eV in HSE06 into 2.31 eV.", "Some polarisation reaches 1 per μm at 2.48 eV, and at 2.88 eV all of them do, a spread of 0.39 eV. The first polarisation lies along a and the last nearly perpendicular to the ab plane, 86° apart.", "Up to 9 eV, the mean ε₂, smoothed by 0.1 eV, has peaks of 6.5 at 5.3 eV and 5.8 at 6.4 eV.", "The mean index rises by 0.1994 from 656 to 486 nm, for an Abbe number of 6.3, which doesn't count, since the crystal absorbs at or near those wavelengths.", "Sunlight (AM1.5G) offers 8.9 mA/cm² above the band gap of 2.31 eV, of which a film 500 nm thick on a mirror, with no reflection at its front, absorbs 6.2 by direct transitions. With only the radiative loss of a perfect absorber with that gap, a film's efficiency would be 11.3%.", "Without the coupling, by the same functional and shift, absorption would reach 1 per μm at 3.20 eV, which is 0.19 eV above its band gap of 3.01 eV; the spread between polarisations would be 0.53 eV; the index at 589 nm would be 2.14; the Abbe number would be 13.7; a film's efficiency would be 2.4%.", "The remaining notes are on the crystal's structure and ground state.", "The crystal's relaxation moved far from the starting structure."]}, "run_times": {"this_property": ["r²SCAN single point, 2 runs (12 atoms): 13 s (36 k-points) and 34 s (112 k-points) on 4 vCPUs (Intel Xeon).", "r²SCAN single point with band energies (12 atoms, 36 k-points, bands at 80 k-points): 16 s on 16 vCPUs (Intel Xeon).", "r²SCAN single point with band energies (12 atoms, 36 k-points, bands at 22 k-points): 26 s on 4 vCPUs (Intel Xeon).", "HSE06 single point with band energies (12 atoms, 36 k-points, bands at 4 k-points): 23 s on 16 vCPUs (Intel Xeon).", "r²SCAN+SOC single point with band energies (12 atoms, 36 k-points, with a search for the band edges over many further k-points): 6 s on 16 vCPUs (AMD EPYC).", "r²SCAN+SOC single point with independent-particle optics (12 atoms, 75 k-points, 600-point k-mesh for the optics, 252 bands): 11 min on 16 vCPUs (Intel Xeon).", "r²SCAN single point with independent-particle optics (12 atoms, 75 k-points, 600-point k-mesh for the optics, 126 bands): 54 s on 16 vCPUs (Intel Xeon).", "r²SCAN single point with independent-particle optics (12 atoms, 45 k-points, 126 bands, k·p interpolation between the k-points): 2.2 min on 4 vCPUs (Intel Xeon).", "Together these used 3.6 vCPU-hours."]}}